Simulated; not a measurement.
{"material": "amorphous Ti₀.₉Zn₀.₁O₁.₉ on GaN", "family": "amorphous insulators on GaN and silicon carbide", "design": {"channel": "GaN", "host": "Ti", "guest": "Zn", "share": 0.1, "nitrogen": 0}, "what": "one cell of amorphous Ti₀.₉Zn₀.₁O₁.₉", "formula": "Ti33Zn4O70", "method": "Quenched from the melt with the learned potential PET-MAD, which also gave the vibrations, and relaxed with its cell in r²SCAN (our DFT code). The gap with vibrations is from one snapshot, so its difference from the gap at rest is noisy. A gap is at Γ. It passes over one filled level for every 20 anions, and up to as many empty ones that are spread over fewer than ten atoms. Our DFT code is version 0.2.0, and VASP is version 6.6.1, in our patched build r10. PET-MAD gives forces in two ways, as the gradient of its energy and by a quicker direct prediction, which needn't agree with it. This cell was quenched with the gradient, and the glasses in the method's own check against measurements with the direct forces. The optical permittivity is from r²SCAN in VASP.", "check_against_measurements": {"summary": "Barriers for holes were compared with 18 photoemission values from three groups, mostly of simple oxides on GaN. A change of insulator within one group's values was 0.63 eV off, against 1.03 eV for predicting no change, but among the metal oxides alone it was hardly better than predicting no change. Barriers for electrons failed the same check (1.6 eV off, no better than no change), and oxynitrides, the interface's own dipole and the other properties are unchecked.", "properties": {"barrier for holes": {"bar": "missed, with an error in a change of 0.63 eV, where 0.5 was allowed and predicting no change gives 1.03", "least_change_taken_as_resolved": "0.65 eV"}}, "failed": {"barrier for electrons": "an error in a change of 1.63 eV, against a bar of 0.50 and 1.60 for predicting no change"}}, "known_limit": "Against 12 measured cases on GaN and SiC, ten of this method's conduction edges were within about 0.8 eV, as often high as low. MgO's was about 3 eV too low, and that of an oxide of Al and Ti 1.5 eV too high. So a change in the barrier for electrons between insulators was no better than predicting none.", "caveats": ["By our own rule, a cell is partly crystallised if its cations' strongest Bragg peak is over half a perfect crystal's. Glassy ones have 0.15 to 0.4 of it, and some lie between.", "The hybrid's gaps of these glasses can miss those of real films by about 2 eV either way. Silica's is 9.9 eV against a measured 8.9 (Afanas'ev and Stesmans, 2000), and MgO's barriers on GaN are 2.3 eV for holes and 0.1 for electrons, against a measured 1.2 and 2.8 (Supardan and colleagues, 2019)."], "quench_ps": 14.4, "partly_crystallised": false, "density_g_cm3": 3.295, "optical_permittivity_zz": 4.336, "gap_ev": {"r2scan": 3.385, "hse06": 4.597, "dielectric_dependent_pbe0": 5.177, "dielectric_dependent_pbe0_with_vibrations": 4.896}, "cations": {"Ti": {"anions_around": 4.939, "median_bond_angstrom": 1.87}, "Zn": {"anions_around": 4.0, "median_bond_angstrom": 1.979}}, "largest_force_left_ev_angstrom": 0.027, "structure_from_learned_potential": {"lattice_angstrom": [[11.486, 0.0, 0.0], [0.0, 11.486, 0.0], [0.0, 0.0, 11.486]], "sites_fractional": [["Ti", 0.3498, 0.8562, 0.6448], ["O", 0.233, 0.4401, 0.5995], ["O", 0.1844, 0.3316, 0.0499], ["Ti", 0.9739, 0.0444, 0.1888], ["O", 0.5962, 0.1707, 0.027], ["O", 0.3613, 0.1448, 0.9687], ["O", 0.7366, 0.1107, 0.8438], ["Zn", 0.6153, 0.2333, 0.8615], ["O", 0.7662, 0.5432, 0.625], ["O", 0.3871, 0.7598, 0.0396], ["O", 0.7353, 0.8448, 0.1653], ["O", 0.2002, 0.0282, 0.8413], ["O", 0.6131, 0.688, 0.0294], ["O", 0.9471, 0.2095, 0.4482], ["Ti", 0.9722, 0.5688, 0.0976], ["Ti", 0.5112, 0.7382, 0.416], ["Zn", 0.3476, 0.179, 0.5335], ["O", 0.8642, 0.9933, 0.3007], ["Ti", 0.1193, 0.7419, 0.5648], ["Ti", 0.4657, 0.4943, 0.8542], ["O", 0.5748, 0.3899, 0.8712], ["Ti", 0.3329, 0.3332, 0.2851], ["Ti", 0.7172, 0.9544, 0.2794], ["O", 0.1738, 0.6148, 0.4416], ["O", 0.192, 0.146, 0.4756], ["O", 0.5698, 0.4353, 0.5167], ["O", 0.2375, 0.9643, 0.6109], ["Ti", 0.469, 0.7902, 0.9055], ["O", 0.5768, 0.5386, 0.2205], ["O", 0.3884, 0.8925, 0.799], ["O", 0.4218, 0.5301, 0.0315], ["O", 0.8008, 0.8498, 0.9242], ["Ti", 0.1788, 0.9885, 0.4266], ["Ti", 0.6387, 0.9889, 0.8203], ["O", 0.8983, 0.6956, 0.7717], ["Ti", 0.267, 0.3594, 0.7393], ["O", 0.7777, 0.4697, 0.3666], ["O", 0.6419, 0.9231, 0.6807], ["O", 0.6468, 0.6682, 0.4406], ["Ti", 0.0977, 0.4772, 0.5224], ["Ti", 0.3482, 0.8765, 0.2039], ["O", 0.8077, 0.5942, 0.1396], ["Ti", 0.1228, 0.9653, 0.9951], ["Ti", 0.7252, 0.483, 0.2188], ["Ti", 0.0382, 0.2717, 0.0627], ["Zn", 0.8839, 0.0914, 0.9165], ["O", 0.237, 0.7314, 0.217], ["Ti", 0.4553, 0.1389, 0.0984], ["O", 0.9904, 0.4193, 0.6246], ["O", 0.0133, 0.6231, 0.5803], ["Ti", 0.2613, 0.4662, 0.0407], ["Ti", 0.1829, 0.6026, 0.2848], ["Ti", 0.4172, 0.4684, 0.5359], ["O", 0.5158, 0.095, 0.8012], ["Ti", 0.5993, 0.9873, 0.5365], ["O", 0.4682, 0.8362, 0.5394], ["O", 0.3729, 0.3366, 0.4442], ["O", 0.3275, 0.2096, 0.7153], ["O", 0.1137, 0.8084, 0.9294], ["O", 0.0964, 0.8519, 0.4591], ["O", 0.4894, 0.6543, 0.8276], ["O", 0.2423, 0.9279, 0.091], ["O", 0.9567, 0.2458, 0.9185], ["O", 0.9642, 0.4193, 0.074], ["O", 0.4775, 0.0784, 0.54], ["O", 0.0634, 0.8239, 0.701], ["O", 0.2802, 0.4792, 0.2194], ["O", 0.1251, 0.3205, 0.777], ["O", 0.7325, 0.0775, 0.5245], ["Ti", 0.8742, 0.1383, 0.5655], ["O", 0.6238, 0.8968, 0.3963], ["O", 0.4474, 0.9961, 0.1633], ["Zn", 0.21, 0.7359, 0.0427], ["O", 0.9862, 0.9725, 0.8565], ["O", 0.1496, 0.5741, 0.0347], ["O", 0.4228, 0.4523, 0.6981], ["O", 0.2269, 0.2324, 0.269], ["O", 0.8616, 0.2383, 0.6865], ["O", 0.1023, 0.3859, 0.3953], ["O", 0.3027, 0.9325, 0.3448], ["O", 0.9287, 0.6994, 0.0045], ["O", 0.4677, 0.754, 0.2553], ["O", 0.0856, 0.0468, 0.3125], ["O", 0.0332, 0.5942, 0.2406], ["O", 0.8428, 0.1045, 0.086], ["Ti", 0.0905, 0.9756, 0.7208], ["Ti", 0.4998, 0.6404, 0.1245], ["O", 0.576, 0.8987, 0.9359], ["O", 0.2674, 0.7275, 0.631], ["O", 0.9029, 0.4629, 0.8225], ["O", 0.4217, 0.6087, 0.4614], ["Ti", 0.6942, 0.5251, 0.4889], ["O", 0.3087, 0.4322, 0.8809], ["Ti", 0.9542, 0.7993, 0.8733], ["Ti", 0.904, 0.5587, 0.6939], ["Ti", 0.7167, 0.1859, 0.1329], ["Ti", 0.9615, 0.3262, 0.7751], ["O", 0.9946, 0.0458, 0.6213], ["O", 0.9964, 0.2278, 0.2163], ["O", 0.6533, 0.0987, 0.2444], ["O", 0.0041, 0.9184, 0.1046], ["Ti", 0.7684, 0.752, 0.0457], ["O", 0.442, 0.2669, 0.1899], ["O", 0.7326, 0.3393, 0.1572], ["Ti", 0.0809, 0.2248, 0.3616], ["Ti", 0.3527, 0.0888, 0.8236], ["O", 0.0813, 0.1109, 0.053]]}, "structure_after_r2scan": {"lattice_angstrom": [[11.537, 0.473, -0.026], [0.473, 11.487, -0.094], [-0.026, -0.094, 11.28]], "sites_fractional": [["Ti", 0.35, 0.8382, 0.6497], ["O", 0.225, 0.4294, 0.6075], ["O", 0.1718, 0.3371, 0.0504], ["Ti", 0.9678, 0.0548, 0.191], ["O", 0.595, 0.1711, 0.0191], ["O", 0.3728, 0.1249, 0.9816], ["O", 0.7429, 0.1037, 0.8196], ["Zn", 0.6071, 0.2128, 0.8471], ["O", 0.7672, 0.5476, 0.6219], ["O", 0.3883, 0.7539, 0.0363], ["O", 0.7221, 0.8572, 0.1447], ["O", 0.2086, 0.0217, 0.8466], ["O", 0.6043, 0.6716, 0.0211], ["O", 0.9413, 0.2303, 0.461], ["Ti", 0.9619, 0.5928, 0.094], ["Ti", 0.4905, 0.7021, 0.4175], ["Zn", 0.3452, 0.1631, 0.5376], ["O", 0.8486, 0.0105, 0.292], ["Ti", 0.1188, 0.7437, 0.5678], ["Ti", 0.4607, 0.4769, 0.8544], ["O", 0.5767, 0.3741, 0.8691], ["Ti", 0.3131, 0.3236, 0.2896], ["Ti", 0.7079, 0.9672, 0.2676], ["O", 0.1693, 0.6136, 0.441], ["O", 0.189, 0.145, 0.4832], ["O", 0.5924, 0.4122, 0.5097], ["O", 0.2404, 0.9561, 0.613], ["Ti", 0.4817, 0.7655, 0.9058], ["O", 0.5971, 0.5342, 0.2187], ["O", 0.4009, 0.8792, 0.803], ["O", 0.4173, 0.5187, 0.0347], ["O", 0.8067, 0.8895, 0.91], ["Ti", 0.1767, 0.9876, 0.4315], ["Ti", 0.6735, 0.9644, 0.8179], ["O", 0.887, 0.7214, 0.7625], ["Ti", 0.2639, 0.3438, 0.7426], ["O", 0.7978, 0.4732, 0.3572], ["O", 0.6683, 0.9108, 0.6706], ["O", 0.6385, 0.6563, 0.4417], ["Ti", 0.0972, 0.4811, 0.5261], ["Ti", 0.3526, 0.8741, 0.2012], ["O", 0.7998, 0.6194, 0.1285], ["Ti", 0.1226, 0.9741, 0.9968], ["Ti", 0.7517, 0.4881, 0.204], ["Ti", 0.0276, 0.2863, 0.074], ["Zn", 0.8816, 0.1189, 0.9082], ["O", 0.2387, 0.731, 0.2169], ["Ti", 0.4712, 0.1261, 0.1123], ["O", 0.9896, 0.4307, 0.6293], ["O", 0.0131, 0.6323, 0.5847], ["Ti", 0.2546, 0.4619, 0.043], ["Ti", 0.1737, 0.6124, 0.2807], ["Ti", 0.4383, 0.4362, 0.5333], ["O", 0.5267, 0.0634, 0.813], ["Ti", 0.6256, 0.0014, 0.5389], ["O", 0.4551, 0.8125, 0.5319], ["O", 0.3756, 0.316, 0.446], ["O", 0.334, 0.1928, 0.7234], ["O", 0.1123, 0.8129, 0.9302], ["O", 0.1, 0.8532, 0.459], ["O", 0.4816, 0.6336, 0.8188], ["O", 0.2466, 0.9316, 0.0918], ["O", 0.9451, 0.271, 0.9304], ["O", 0.9511, 0.4389, 0.1051], ["O", 0.4862, 0.0721, 0.5448], ["O", 0.058, 0.835, 0.7031], ["O", 0.2665, 0.4745, 0.2216], ["O", 0.1239, 0.3093, 0.783], ["O", 0.7376, 0.1045, 0.538], ["Ti", 0.8745, 0.1632, 0.5807], ["O", 0.6462, 0.9153, 0.399], ["O", 0.4602, 0.9772, 0.1665], ["Zn", 0.2128, 0.7354, 0.0409], ["O", 0.9935, 0.9913, 0.8604], ["O", 0.1446, 0.579, 0.0325], ["O", 0.4252, 0.4254, 0.6944], ["O", 0.2157, 0.2221, 0.2681], ["O", 0.8578, 0.2671, 0.7023], ["O", 0.1041, 0.3859, 0.3963], ["O", 0.3011, 0.934, 0.3445], ["O", 0.9136, 0.7195, 0.9913], ["O", 0.4642, 0.7386, 0.2566], ["O", 0.073, 0.052, 0.3232], ["O", 0.0226, 0.6304, 0.2353], ["O", 0.8368, 0.1106, 0.0783], ["Ti", 0.0975, 0.9837, 0.7255], ["Ti", 0.5001, 0.6249, 0.1236], ["O", 0.6094, 0.8524, 0.9213], ["O", 0.2638, 0.7173, 0.6409], ["O", 0.9176, 0.4952, 0.8342], ["O", 0.4133, 0.5763, 0.4575], ["Ti", 0.7031, 0.5139, 0.4828], ["O", 0.307, 0.4213, 0.8813], ["Ti", 0.9568, 0.8186, 0.8648], ["Ti", 0.9014, 0.5782, 0.6942], ["Ti", 0.7092, 0.1954, 0.1269], ["Ti", 0.964, 0.3484, 0.7838], ["O", 0.0015, 0.0656, 0.6278], ["O", 0.9825, 0.2357, 0.2249], ["O", 0.6282, 0.1128, 0.2327], ["O", 0.0114, 0.9267, 0.11], ["Ti", 0.7453, 0.7705, 0.018], ["O", 0.4263, 0.2614, 0.1907], ["O", 0.7352, 0.3459, 0.138], ["Ti", 0.0734, 0.2281, 0.3688], ["Ti", 0.3668, 0.069, 0.8336], ["O", 0.0724, 0.12, 0.0566]]}, "run_times": ["r²SCAN and HSE06 on the channel's crystal in our DFT code (4 atoms): 11 s on 16 vCPUs (Intel Xeon).", "melt and quench of the insulator on the channel with PET-MAD, 10 runs (290 atoms): 665 to 1,755 s each on 16 vCPUs (AMD EPYC, Intel Xeon).", "r²SCAN relaxation of the stack in our DFT code, 10 runs (380 atoms): 448 to 1,219 s each on 16 vCPUs (AMD EPYC, Intel Xeon).", "melt, quench and vibrations of the glass with PET-MAD, on its energy's gradient, 6 runs (107 atoms): 3,461 to 3,886 s each on 4 vCPUs (AMD EPYC).", "r²SCAN relaxation of the glass in our DFT code, 6 runs (107 atoms): 216 to 431 s each on 16 vCPUs (AMD EPYC).", "levels of the glass in our DFT code, once with HSE06 and twice with dielectric-dependent PBE0, 6 runs (107 atoms): 321 to 784 s each on 16 vCPUs (AMD EPYC, Intel Xeon)."]}